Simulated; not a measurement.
{"formula": "NbSi2", "space_group": "P6_222", "property": "an error bar on a formation energy", "method": {"name": "BEEF-vdW's ensemble, starting from the crystal as relaxed in r²SCAN", "program": "VASP 6.6.1", "settings": {"compare": "elements"}, "run_in": "BEEF-vdW", "as_run": ["Energies in BEEF-vdW, by VASP. Each spread is one standard deviation over its ensemble of functionals, with the structures and densities held.", "The crystal was relaxed again in BEEF-vdW, without spin, as its ground state had no moments, and its volume grew by 0.7%."], "by_quantity": ["formation energy: BEEF-vdW, with its ensemble's spread"], "in_general": "The crystal, its elements and competing phases are relaxed in BEEF-vdW, which has an ensemble of variants (Wellendorff et al., 2012). All variants are GGAs with the same dispersion, so their spread misses shared errors. Of our 124 nonmagnetic compounds, 65% had a measured enthalpy within one spread. BEEF-vdW's formation enthalpies averaged 0.18 eV per atom too shallow for insulators, 0.12 for carbides, nitrides and borides, and about right for intermetallics. VASP gives the energies, their parts, forces and stresses, and ASE makes the ensemble's members from the parts. Our own scripts step the structures to their minima, take differences between phases, and work out the members' spread and shares."}, "notes": ["Energies in BEEF-vdW, by VASP. Each spread is one standard deviation over its ensemble of functionals, with the structures and densities held.", "It wasn't set against any competing phase."], "values": {"formation_energy_in_BEEF-vdW_in_eV_per_atom": -0.536, "spread_of_the_formation_energy_over_BEEF-vdW's_ensemble_in_eV_per_atom": 0.253}, "structure": {"cell": {"a": 4.796, "c": 6.579}, "sites": [["Nb", "3c", 0.5, 0, 0], ["Si", "6i", 0.1584, 0.3168, 0]], "relaxed_in": "r²SCAN", "starting_structure": "a measured one from the Crystallography Open Database"}, "notes_on_the_results": {"notes": ["The crystal was relaxed again in BEEF-vdW, without spin, as its ground state had no moments, and its volume grew by 0.7%.", "Formation energy: −0.536 eV per atom, with a spread of 0.253, from bcc Nb (space group Im-3m) and Si (space group Fd-3m)."], "on_the_method": {"uncertainty_of_the_calculation": {"formation energy": "0.25 eV per atom"}}}, "run_times": {"this_calculation": ["VASP, BEEF-vdW single point, 2 runs (9 atoms): 21 s (48 k-points, light settings) and 43 s (384 k-points) on 16 vCPUs (AMD EPYC).", "The learned potential PET-OMat, finite-difference Hessian to precondition DFT's relaxation (9 atoms): 8 s on 4 vCPUs (AMD EPYC).", "VASP, BEEF-vdW relaxation (9 atoms, 245 k-points, 3 steps): 58 s on 16 vCPUs (Intel Xeon).", "VASP, BEEF-vdW single point with its error ensemble, 3 runs: from 22 s (1 atom, 19×19×19 k-mesh) to 99 s (9 atoms, 384 k-points) on 16 vCPUs (AMD EPYC), summing to 2.4 min.", "Together these used 72 vCPU-minutes."]}}